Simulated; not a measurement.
{"step": "Ni(CH2CHCH2)(Cp)* → Ni(CH2CHCH2)* + (Cp)*", "covered_by": "H*, 3 in the cell, or 2.6 a nm²", "abbreviations": {"Cp": "cyclopentadienyl, C5H5"}, "face": "NiSi(111)", "about": "Part of a network of reactions for the thermal atomic layer deposition of NiSi on itself. The slab was cut from the crystal at rev-vdW-DF2's lattice (a = 5.156, b = 3.364, c = 5.600 Å), and is 8.2 Å thick, with its lowest 57% of atoms held and Ni and Si outermost. In rev-vdW-DF2 it had the lowest surface energy, by only 1 to 3%, of 39 endings of 9 low-index faces that aren't polar, each in its smallest cell, at chemical potentials midway between those of the film's equilibria with its two neighbouring solids. In rev-vdW-DF2's tests of this slab with Cl, CO and an adatom, a finer k-mesh than the energies' moved an energy of adsorption by up to 0.01 eV (0.8%), a wider cell (where the site was the same) by 0.009 eV (0.7%), and more held layers by 0.03 eV (2.3%), where the percentages are of those energies' mean size.", "method": "Plane-wave PAW DFT in our DFT code. rev-vdW-DF2 made the structures and vibrations, from starts that learned potentials proposed, and r²SCAN+rVV10, optB88-vdW and RPBE are single points on those structures. optB88-vdW is close kin to rev-vdW-DF2, so their agreement shows little. RPBE has no dispersion, so it binds large fragments too weakly, to the slab and to each other. A star marks what is adsorbed. Energies are electronic, with no zero-point energy unless they say so. PET-MAD ran with D3 dispersion. The slab is Ni42Si48, with its lowest 51 atoms held, in a cell of 1.16 nm² by 27.5 Å, with a dipole correction. Its k-mesh is 2×2 shifted for structures and 3×3 shifted for energies, which are extrapolated from a Gaussian smearing of 0.2 eV. Each energy had a search for lower electronic states. rev-vdW-DF2's also tested for a magnet, and the other methods have spin only where it found one. In a bond or a structure the slab's atoms are marked (s) and the layer's (l), and z is from the slab's highest atom under the layer alone. Atoms count as bonded within 1.22 times the sum of their covalent radii plus 0.1 Å, and hollows of different stacking aren't told apart. Wavenumbers are with the slab held still, so by the reduced mass the stretch of a bond to one of its atoms is too low, by up to about half where that atom is much the lighter. The layer is held still too, so the stretch of a heavy atom's bond to one of its light atoms can be several times too low. The layer's copies are spectators, and whatever the equation names is added to them. Every structure has that same count, which stay whole on the slab but are arranged anew, and its energy is taken against the layer alone, as its own search arranged it, which needn't be the lowest way. What is added can squeeze the spectators into the rest of a small cell, which can cost more than on a wide face at this coverage. Only a metal atom that is added, bare or in a complex, may bond to spectators, and not if one of its ligands is their like. Any other bond to one counts as another species, and so as another step. Whether such a layer would form, or last at a process's temperature, isn't tested here. Each reactant and product is at its lowest found, in a cell of its own with the whole layer. But Ni(CH2CHCH2)(Cp)* was sought by landing the free molecule, so a lower form may lie behind a barrier. A path may pass through such a form, and the values still count from the given one.", "the_layer_alone_in_rev-vdW-DF2": {"copies_by_their_bonds": {"H to 1 Si": 3}}, "search": "The learned potential PET-MAD began 32 scans, tried tops in 80 further arrangements of the spectators, and refined the lowest. A further search put DFT's top on the clean face among the spectators. DFT tried only the lowest few paths, and a lower one may exist. Moves between sites, of the spectators too, are taken to be faster than the step.", "known_errors": ["Against 15 barriers of small molecules on Ru, Rh, Ir and NiAl, derived from measurements (three are those of functionals that match molecular beams, one of them RPBE), the mean absolute error was 0.41 eV (46% of the mean size) in rev-vdW-DF2, 0.50 (55%) in r²SCAN+rVV10, 0.35 (39%) in optB88-vdW and 0.16 (18%) in RPBE. On average rev-vdW-DF2 put the 7 from the gas 0.56 eV (77%) too low, the 5 splittings on the surface 0.29 eV (31%) too low and the 3 recombinations 0.28 eV (22%) too high. In rev-vdW-DF2, 29 differences between them of over 0.2 eV (0.87 on average) were 58% off, and 86% had the right sign. So rev-vdW-DF2 missed our pass mark (0.2 eV and 25%, with differences under 50% off and 85% right in sign). RPBE met it. Trends between faces are barely tested. No measured case had a halogen, a precursor or a large ligand, or was on Mo or a silicide.", "In all 26 whole reactions that were checked against tabulated enthalpies (of metal halides, carbonyls and RuO₄), all four methods put the way from the gaseous precursor to the film too far uphill, by a mean 1.6 to 1.9 eV a molecule (47% to 57% of the mean size). Their spread doesn't show this error, and how it's shared among the steps is unknown.", "That check is of clean faces. Among spectators only two values were checked, water's binding among O on Ru and CO's barrier to burning among O on Rh (with 0.44 of a layer, against the measured 0.5), and the mean absolute error was 0.18 eV (20% of the mean size) in rev-vdW-DF2, 0.33 (37%) in r²SCAN+rVV10, 0.18 (21%) in optB88-vdW and 0.27 (30%) in RPBE. These are too few for a pass.", "A lower arrangement may exist. A fragment that is no step's reactant has seldom had such a start.", "Of 161 random states and tops on covered faces, a search twice as long from another seed found one lower by over 0.1 eV for 29 (18%), by 1.12 eV at most, and only a higher one for 25. It found one for 1 of the 2 that had none.", "In 14 random cases with no spin in the narrower cells, VASP's r²SCAN+rVV10 gave the saddles' heights over their two ends within 0.008 eV of this program's on average (1.0% of their mean size), and 0.04 eV at worst."], "outcome": "The top is a saddle that was converged on DFT's forces, with a negative curvature along its mode. DFT relaxations from its two sides gave the structures before and after it. Those could stop at 0.05 eV/Å, so either may be a shelf and no true minimum. It's the highest point of a path of several stages, not all of which DFT followed. The reactants are still whole on both sides of this saddle, so it only changes how they're bound. A further search went on from there towards the products, and its top lies 0.45 eV lower in rev-vdW-DF2.", "top_above_the_reactants_eV": {"clean": {"rev-vdW-DF2": 0.38, "r²SCAN+rVV10": 0.4, "optB88-vdW": 0.41, "RPBE": 0.43}}, "top_above_the_free_molecule_eV": {"clean": {"rev-vdW-DF2": -1.54, "r²SCAN+rVV10": -1.75, "optB88-vdW": -1.63, "RPBE": -0.14}}, "entrance": "PET-MAD pressed the molecule through the layer onto the slab and lifted it off in several ways, and DFT relaxed only the highest point of the lowest one or two, with the height of its centre held and springs that keep its bonds from stretching far, which can raise it. A point whose layer then moved by over 0.8 Å is passed over, so the easiest way in may be lower. It lay 2.3 Å from the slab, and at -0.29 eV against the free molecule in rev-vdW-DF2. So no clear barrier over the gas was seen, but the potential may hide one further in.", "rates": {"about": "By transition-state theory, at kT/h over the highest in free energy of the top and the two sides, with no tunnelling, diffusion or count of equivalent paths. Where two fragments meet, a constant is per site, and is to be multiplied by both coverages. The adsorbate's atoms vibrate harmonically on a rigid slab, with imaginary modes and those under 50 cm⁻¹ raised to that, which understates the entropy of what is loosely bound. They leave out the layer's own vibrations and the entropy of its arrangements. The products apart have no energy here, so no rise to them is counted.", "°C": [200, 300, 400], "from_the_gas": {"about": "Of an ideal gas that is trapped at every collision, and then either leaves or takes this step, on 15 sites a nm². It assumes a free way to where the path begins, which may be a ready hole in the layer, so the real chance may be orders of magnitude lower.", "collisions_per_site_and_s_at_10_Pa": [6300.0, 5700.0, 5300.0], "log10_chance_per_collision_if_the_way_in_is_free": {"rev-vdW-DF2": [0.0, -0.2, -0.6], "r²SCAN+rVV10": [0.0, 0.0, -0.2], "optB88-vdW": [0.0, 0.0, -0.2], "RPBE": [-14.1, -12.5, -11.3], "range": [14.1, 12.5, 11.1], "range_without_RPBE": [0.0, 0.2, 0.4]}}}, "in_rev-vdW-DF2": {"apart": {"Ni(CH2CHCH2)(Cp)*": "Ni to 1 Si; C to 1 Si"}, "along_the_path": {"before": {"eV_against_the_top_on_the_structures_mesh": -0.16, "parting_Ni1–C18_Å": 2.15, "bonded": "Ni to 1 Si; C to 1 Si"}, "top": {"eV_against_the_top_on_the_structures_mesh": 0.0, "parting_Ni1–C18_Å": 2.12, "bonded": "Ni to 1 Ni and 1 Si; C to 1 Si"}, "after": {"eV_against_the_top_on_the_structures_mesh": -0.52, "parting_Ni1–C18_Å": 2.1, "bonded": "Ni to 1 Ni and 3 Si; C to 1 Si; C to 1 Ni; H to 1 Ni"}}, "at_the_top": {"bonds_to_the_slab_Å": {"Ni1–Si(s)": [2.35], "Ni1–Ni(s)": [2.76], "C7–Si(s)": [1.9]}, "own_bonds_Å": {"Ni1–C2": 2.07, "Ni1–C5": 2.11, "C2–C5": 1.39, "C5–C7": 1.5, "C10–C12": 1.38, "C12–C14": 1.44, "Ni1–C16": 2.15, "C14–C16": 1.41, "Ni1–C18": 2.12, "C10–C18": 1.46, "C16–C18": 1.44}, "bader_charge_e": -0.66, "bader_charges_e": {"Ni1": 0.3, "C2": -0.11, "C5": -0.09, "C7": -0.64, "C10": -0.07, "C12": -0.05, "C14": -0.06, "C16": -0.12, "C18": -0.2}, "work_function_eV": {"the_layer_alone": 4.91, "with_it": 3.97}, "wavenumbers_cm-1": "94i 50 56 78 91 113 131 149 156 175 232 288 316 354 412 546 572 617 660 687 718 745 771 803 817 851 884 900 934 949 967 999 1035 1044 1052 1110 1115 1161 1220 1247 1301 1345 1353 1382 1389 1466 1500 2897 2957 2980 3030 3066 3117 3121 3129 3139 3146", "to_the_nearest_spectators_Å": ["H19–H(l) 2.07", "H11–H(l) 2.30", "H8–H(l) 2.48"], "structure_Å": "Ni1 0.00 0.00 2.10; C2 1.36 -0.57 3.55; H3 1.64 0.28 4.17; H4 0.92 -1.43 4.06; C5 1.97 -0.73 2.31; H6 2.01 -1.75 1.91; C7 3.04 0.21 1.84; H8 2.81 1.25 2.10; H9 3.99 -0.05 2.36; C10 -2.33 -0.49 2.74; H11 -2.96 -1.20 2.21; C12 -1.77 -0.66 3.98; H13 -1.83 -1.55 4.60; C14 -0.99 0.52 4.29; H15 -0.44 0.68 5.21; C16 -1.12 1.44 3.24; H17 -0.76 2.47 3.23; C18 -1.95 0.83 2.24; H19 -2.60 1.43 1.60; Si(s) 0.21 -0.88 -0.06; Ni(s) -1.24 0.94 -0.18; Si(s) 3.43 0.11 -0.01; H(l) -2.26 3.46 1.41; H(l) -3.86 -3.18 1.45; H(l) 3.05 3.54 1.19"}}, "notes": ["On the clean face, the reactants are still whole on both sides of the saddle, so it only changes how they're bound.", "In RPBE the reactant lies above the free molecule at this structure, so barriers and rates from that state mean little there."], "run_times": ["a search for a fragment's layers with the learned potential PET-MAD (117 atoms): 1,780 s on 16 vCPUs (AMD EPYC).", "anneals by molecular dynamics, and relaxations with a learned potential, and not DFT (93 atoms): 86 s on one shared H100.", "relaxations with a learned potential, and not DFT (93 atoms): 1 s on one shared H100.", "rev-vdW-DF2 relaxation of a slab in our DFT code, 5 runs (93 atoms): 55 to 99 s each on 16 vCPUs (AMD EPYC, Intel Xeon).", "rev-vdW-DF2 single point on a slab in our DFT code, with a search for lower electronic states, 4 runs (93 to 112 atoms): 51 to 412 s each on 16 vCPUs (AMD EPYC, Intel Xeon).", "a search for a fragment's poses with the learned potential PET-MAD (109 atoms): 1,691 s on 16 vCPUs (AMD EPYC).", "a search for a step's saddles with the learned potential PET-MAD, 4 runs (109 to 112 atoms): 1,237 to 5,462 s each on 16 vCPUs (AMD EPYC, Intel Xeon).", "a search for a fragment's poses among spectators with the learned potential PET-MAD (112 atoms): 1,094 s on 16 vCPUs (AMD EPYC).", "rev-vdW-DF2 search for a saddle and its ends in our DFT code, with the learned potential PET-MAD choosing the steps, 2 runs (112 atoms): 1,087 to 2,072 s each on 16 vCPUs (AMD EPYC, Intel Xeon).", "r²SCAN+rVV10 single point on a slab in our DFT code, with a search for lower electronic states, 2 runs (93 to 112 atoms): 192 to 310 s each on 16 vCPUs (AMD EPYC, Intel Xeon).", "optB88-vdW single point on a slab in our DFT code, with a search for lower electronic states, 2 runs (93 to 112 atoms): 49 to 62 s each on 16 vCPUs (AMD EPYC).", "RPBE single point on a slab in our DFT code, with a search for lower electronic states, 2 runs (93 to 112 atoms): 46 to 69 s each on 16 vCPUs (AMD EPYC, Intel Xeon).", "rev-vdW-DF2 force constants of an adsorbate by finite differences in our DFT code, 4 runs (112 atoms): 633 to 1,851 s each on 16 vCPUs (AMD EPYC, Intel Xeon)."]}